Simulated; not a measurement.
{"material": "A free film of monoclinic (P2₁/c) Hf0.5Zr0.5O2 with (111) faces, 8 layers of cations thick, with its lattice free, bare", "series": ["A free film of monoclinic (P2₁/c) Hf0.5Zr0.5O2 with (111) faces, 8 layers of cations thick, bare. What changes is the strain.", "A free film of monoclinic (P2₁/c) Hf0.5Zr0.5O2 with (111) faces, with its lattice free, bare. What changes is the thickness.", "A free film of a compound in the phase monoclinic (P2₁/c) with (111) faces, 8 layers of cations thick, with its lattice free, bare. What changes is the compound.", "A free film of Hf0.5Zr0.5O2 with faces that come from the fluorite cube's {111}, 8 layers of cations thick, with its lattice free, bare. What changes is the phase and its face."], "method": "Plane-wave PAW DFT in VASP 6.6.1, with static nuclei and a 600 eV cutoff, on a neutral periodic film of Zr16Hf16O64 with 14 Å of vacuum and a dipole correction. It was cut from the crystal's r²SCAN+rVV10 structure (indexed on a cell of 5.107, 5.209 and 5.268 Å at 90.0°, 99.2° and 90.0°), with a face of 7.295 × 7.409 Å at 115.0°. Hf and Zr fill alternate planes, which cross the film. Energies are on a 1×2 k-mesh that is shifted off Γ. Levels are on a 2×2 one with Γ, which can miss a band's edge, and so are HSE06's energies, as differences from r²SCAN+rVV10's. One-shot HSE06 is HSE06's energy and levels on r²SCAN+rVV10's orbitals, without self-consistency. There is no vibrational energy, substrate or electrode. It began as the film that was found at that lattice with the help of the learned potential PET-MAD, whose search is in its own record, and r²SCAN+rVV10 then relaxed its atoms and its face's cell, with steps from PET-MAD. Areas are those before that, and its bonds are compared with the crystal's with that strain undone. Every atom was free, with no symmetry. The other functionals' values are single points on that structure and on its crystal's. By our own marks, a film keeps its phase if at most a twentieth of its middle layers' bonds break, as few are new, and as vectors they lie within 0.42 Å of the crystal's on average. A bond that moves by over 1.2 Å counts as broken.", "known_errors": ["r²SCAN+rVV10's bare surface energies, as means over Wulff shapes, against 17 measured on oxides, nearly all by calorimetry on powders: 28% off on average (our mark is 25%), and 7 are too large in size; the changes between them are 79% off (mark 50%), and 37 of 49 go the right way. This missed our marks. The measurements disagree too: monoclinic ZrO2 has 3.45 J/m² by its heat of solution (Radha et al., 2009), and 1.93 by that of adsorbing water (Drazin and Castro, 2015).", "r²SCAN+rVV10's shifts of the outer atoms, against 18 from diffraction on TiO2, Al2O3, MgO and ZnO: 64% off on average (our mark is 40%), and 12 are too large in size; 16 of 18 have the right sign. This missed our marks.", "The crystals' ionisation energies in HSE06, one-shot or self-consistent, against 9 from photoemission on oxides and GaN: 7% off on average (our mark is 10%), and 3 are too large in size; the changes between them are 71% off (mark 50%), and 24 of 27 go the right way. This missed our marks.", "A search with twice the effort, from another seed, found a lower form, by over 0.02 J/m², in 0 of 40 bare films that keep their phase. The largest gain was 0.00 J/m², or 0% of their mean surface energy.", "The records give the forms so found, but a film with no such start may have missed as much.", "In PBEsol, Quantum ESPRESSO's energies for each area differ from VASP's by 1.1% on average, in 82 of our bare films.", "On average over the 306 of our bare Hf0.5Zr0.5O2 films that had both, one-shot HSE06 differs from self-consistent HSE06 by 0.2% in the energy for each area, +0.05 eV (+0.6%) in the ionisation energy and +0.13 eV (+2.4%) in the gap."], "thickness_at_the_crystal's_density_nm": 2.26, "r²SCAN+rVV10_phase": "Of the 140 bonds that its middle has as cut, it has broken 0, and it has made 0 new. As vectors they lie 0.04 Å from the crystal's. The coordination there is 6.7. So it keeps its phase.", "energies": {"about": "The film's energy over that of its crystal, for the area of its two faces, so it's their mean.", "surface_energy_J_per_m2": {"r²SCAN+rVV10": 1.608, "r²SCAN": 1.384, "PBEsol": 1.299, "LDA": 1.497, "one-shot HSE06": 1.251, "spread_as_percent_of_the_main_value": 22}, "the_compound's_usual_phase": "monoclinic (P2₁/c)", "the_film's_energy_over_that_phase's_crystal_meV_per_cation": {"r²SCAN+rVV10": 307.3, "r²SCAN": 264.4, "PBEsol": 248.1, "LDA": 286.0, "one-shot HSE06": 239.0}}, "r²SCAN+rVV10_stress": {"principal_strains_percent": [0.11, -1.46], "energy_gained_by_freeing_the_lattice_meV_per_cation": 6.9}, "levels_eV": {"the_top's_vacuum_over_the_bottom's": {"r²SCAN+rVV10": -0.03, "r²SCAN": -0.03, "PBEsol": -0.02, "LDA": -0.03}, "about_the_edges": "Against the vacuum beside each face. The film's own edges are its last filled and first empty levels, wherever in the film they lie. The crystal's edges are those of the bulk, placed by the mean potential at the middle layers' cations, so they leave out surface states and confinement.", "the_film's_own_edges": {"r²SCAN+rVV10": {"top": {"ionisation_energy": 7.17, "electron_affinity": 2.99}, "bottom": {"ionisation_energy": 7.2, "electron_affinity": 3.02}, "gap": 4.18}, "one-shot HSE06": {"top": {"ionisation_energy": 7.92, "electron_affinity": 2.54}, "bottom": {"ionisation_energy": 7.95, "electron_affinity": 2.58}, "gap": 5.37}}, "the_crystal's_edges": {"r²SCAN+rVV10": {"top": {"ionisation_energy": 7.28, "electron_affinity": 3.01}, "bottom": {"ionisation_energy": 7.32, "electron_affinity": 3.05}, "gap": 4.27}, "one-shot HSE06": {"top": {"ionisation_energy": 8.01, "electron_affinity": 2.57}, "bottom": {"ionisation_energy": 8.04, "electron_affinity": 2.6}, "gap": 5.45}}}, "r²SCAN+rVV10_structure": {"about": "Coordinations are Hoppe's effective ones, with their weighted bond lengths. An anion's charge is Bader's, with its hydrogens'. A face's anions are those down to 1.2 Å under its outer layer of cations.", "space_group_within_0.05_A": "P1", "its_cut_leaves_two_like_faces": true, "the_crystal": {"coordination": 6.7, "bond_A": 2.134, "bader_charge_e": 2.66, "anions": ["4 O on 3 cations at 2.09 Å, -1.31 e", "4 O on 4 cations at 2.20 Å, -1.36 e"]}, "layers_of_cations_from_the_top": {"coordination": [5.6, 6.7, 6.7, 6.7, 6.7, 6.7, 6.7, 5.6], "bond_A": [2.105, 2.125, 2.127, 2.128, 2.128, 2.127, 2.125, 2.103], "bader_charge_e": [2.63, 2.66, 2.66, 2.66, 2.66, 2.66, 2.66, 2.63]}, "spacings_between_them_A": [2.838, 2.85, 2.849, 2.847, 2.848, 2.85, 2.837], "their_changes_from_the_crystal's_percent": [0.5, 0.9, 0.9, 0.8, 0.8, 0.9, 0.4], "each_face's_anions_and_any_foreign_ones_inside": {"top": ["2 O on 2 cations at 1.99 Å, -1.26 e", "4 O on 3 cations at 2.14 Å, -1.33 e", "2 O on 4 cations at 2.20 Å, -1.35 e"], "bottom": ["2 O on 2 cations at 1.99 Å, -1.26 e", "4 O on 3 cations at 2.14 Å, -1.33 e", "2 O on 4 cations at 2.20 Å, -1.34 e"]}, "cell_A": [[7.214, 0.048, 0.0], [-3.051, 6.677, 0.0], [0.0, 0.0, 36.1]], "fractional_positions": {"O": "0.2492 0.2761 0.8068; 0.8854 0.3760 0.7998; 0.4399 0.9951 0.7970; 0.8664 0.8797 0.7927; 0.0929 0.7049 0.7624; 0.4934 0.5733 0.7602; 0.0301 0.1936 0.7481; 0.6685 0.2948 0.7438; 0.6233 0.9393 0.7290; 0.2598 0.0359 0.7238; 0.8090 0.6733 0.7171; 0.2128 0.5282 0.7122; 0.4494 0.3655 0.6828; 0.8509 0.2089 0.6767; 0.3963 0.8521 0.6721; 0.0541 0.9554 0.6646; 0.9732 0.5906 0.6519; 0.6249 0.6967 0.6455; 0.1737 0.3454 0.6372; 0.5721 0.1892 0.6328; 0.8146 0.0236 0.6040; 0.2132 0.8604 0.5983; 0.7613 0.5121 0.5928; 0.4242 0.6199 0.5850; 0.3340 0.2488 0.5732; 0.9886 0.3548 0.5658; 0.5387 0.0072 0.5591; 0.9370 0.8472 0.5542; 0.1789 0.6821 0.5250; 0.5766 0.5164 0.5192; 0.1249 0.1692 0.5139; 0.7875 0.2769 0.5060; 0.6961 0.9053 0.4945; 0.3525 0.0126 0.4871; 0.9021 0.6647 0.4802; 0.3002 0.5046 0.4752; 0.5420 0.3396 0.4461; 0.9397 0.1740 0.4402; 0.4887 0.8269 0.4351; 0.1496 0.9336 0.4273; 0.0596 0.5625 0.4155; 0.7163 0.6698 0.4082; 0.2654 0.3208 0.4011; 0.6644 0.1634 0.3962; 0.9068 0.9978 0.3674; 0.3051 0.8366 0.3623; 0.8527 0.4851 0.3556; 0.5098 0.5915 0.3486; 0.4295 0.2268 0.3361; 0.0807 0.3293 0.3289; 0.6278 0.9727 0.3226; 0.0293 0.8215 0.3175; 0.2657 0.6587 0.2884; 0.6699 0.5086 0.2827; 0.2176 0.1454 0.2772; 0.8621 0.2444 0.2710; 0.8126 0.8872 0.2567; 0.4481 0.9887 0.2529; 0.9878 0.6129 0.2390; 0.3844 0.4824 0.2384; 0.6139 0.3106 0.2081; 0.0378 0.1866 0.2021; 0.5915 0.8030 0.2010; 0.2389 0.9087 0.1932", "Hf": "0.1818 0.0205 0.7799; 0.7189 0.0829 0.7783; 0.5313 0.6728 0.7028; 0.0991 0.7442 0.6998; 0.8952 0.3328 0.6224; 0.4605 0.4068 0.6206; 0.2600 0.9906 0.5439; 0.8235 0.0632 0.5417; 0.6230 0.6477 0.4650; 0.1873 0.7214 0.4628; 0.9868 0.3057 0.3858; 0.5517 0.3804 0.3839; 0.3516 0.9668 0.3083; 0.9135 0.0362 0.3050; 0.7037 0.6126 0.2292; 0.2973 0.7238 0.2273", "Zr": "0.1842 0.4597 0.7744; 0.7745 0.5711 0.7719; 0.5659 0.1483 0.6953; 0.1264 0.2173 0.6922; 0.9278 0.8041 0.6166; 0.4914 0.8778 0.6146; 0.2922 0.4628 0.5377; 0.8554 0.5360 0.5354; 0.6556 0.1209 0.4588; 0.2181 0.1930 0.4565; 0.0189 0.7776 0.3798; 0.5832 0.8509 0.3779; 0.3790 0.4383 0.3008; 0.9468 0.5100 0.2976; 0.7608 0.1004 0.2212; 0.2964 0.1601 0.2197"}}, "run_times": ["a crystal's r²SCAN+rVV10 relaxation in VASP, with steps from PET-MAD (12 atoms): 255 s on 16 vCPUs (AMD EPYC).", "a search of the faces with the learned potential PET-MAD, 2 runs (96 atoms): 373 to 537 s each on 16 vCPUs (AMD EPYC).", "a film's r²SCAN+rVV10 relaxation in VASP, with steps from PET-MAD, 2 runs (96 atoms): 1,304 to 1,677 s each on 32 vCPUs (AMD EPYC).", "relaxations with the learned potential PET-MAD, 2 runs (96 atoms): 75 to 79 s each on 8 vCPUs (AMD EPYC).", "a film's single points in VASP, in r²SCAN+rVV10, r²SCAN, PBEsol and the LDA, with Bader's charges by critic2 (96 atoms): 1,694 s on 32 vCPUs (Intel Xeon).", "a film's one-shot HSE06 single point in VASP, after one in r²SCAN+rVV10 (96 atoms): 2,602 s on 32 vCPUs (Intel Xeon).", "a crystal's single points in VASP, in r²SCAN+rVV10, r²SCAN, PBEsol and the LDA, with Bader's charges by critic2 (12 atoms): 268 s on 8 vCPUs (AMD EPYC).", "a crystal's one-shot HSE06 single point in VASP, after one in r²SCAN+rVV10, 2 runs (12 atoms): 210 to 264 s each on 8 vCPUs (AMD EPYC).", "a crystal's single points in VASP, in r²SCAN+rVV10, r²SCAN, PBEsol and the LDA, with Bader's charges by critic2 (12 atoms): 322 s on 16 vCPUs (AMD EPYC)."]}